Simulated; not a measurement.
{"formula": "K3GdSi2O7", "space_group": "P6_3/mcm", "property": "magnetic ground state among collinear orders", "method": {"name": "r²SCAN", "program": "dft", "known_error": "On compounds whose moments are Gd's in our tests, it told rightly whether a magnet has a net moment or is an antiferromagnet in 74 of 88, and gave a net moment to 14 of the 68 antiferromagnets. Its competing phases and elements may have used any of our builds. Put on one zero, their energies agreed within 0.13 meV per atom in nine of ten, but about one magnetic run in fifty ended in another state."}, "notes": ["The moments are spins alone, and a site's is that within a sphere whose radius is about 0.4 of its atom's shortest bond.", "A label such as Gd1 counts that element's sites, in the structure's order.", "The gap in r²SCAN is typically 20 to 30% too narrow, by our tests."], "caution": "Some of these results are doubtful; see the notes after them.", "structure": {"cell": {"a": 9.94, "c": 14.452}, "sites": [["K", "2b", 0, 0, 0], ["K", "4c", "1/3", "2/3", 0.25], ["K", "12k", 0.3314, 0, 0.0896], ["Gd", "2a", 0, 0, 0.25], ["Gd", "4d", "1/3", "2/3", 0], ["Si", "12k", 0.3411, 0, 0.6433], ["O", "6g", 0.595, 0, 0.25], ["O", "12k", 0.178, 0, 0.6463], ["O", "24l", 0.1543, 0.4761, 0.593]], "relaxed_in": "r²SCAN", "starting_structure": "a measured one from the Crystallography Open Database"}, "values": {"magnetic_order": "ferromagnetic", "kind_of_order_is_decided_in_this_method": false, "net_moment_μB_per_formula_unit": 7.0, "magnetisation_T": 0.4, "site_moments_μB": {"Gd1": 6.87, "Gd2": 6.85}}, "ground_state": {"method": "r²SCAN", "program": "dft", "energy_above_hull_meV_per_atom": 0}, "notes_on_the_results": {"notes": ["The lowest orders that were compared lie within 1 meV per magnetic atom of each other, so in this method the crystal would order only below about 10 K, if at all, unless other pairs of spins couple more strongly.", "The magnetic order is undecided, since the lowest states are too close to rank with confidence. One of them has opposed spins and no net moment, and the values are for another.", "This is the lowest state found from 17 collinear starts. With the full k-points, and relaxed only where that promised a gain, the best other state, in which the share of pairs that are opposed is all of Gd2–Gd2 at 5.74 Å, all of Gd1–Gd1 at 7.23 Å and none of Gd2–Gd2 at 7.23 Å, lies within 0.1 meV per Gd of it."]}}